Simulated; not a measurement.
{"formula": "FrScPo2", "space_group": "P6_3/mmc", "property": "effective masses", "method": {"name": "r²SCAN+rVV10 without spin–orbit coupling or phonons, as the bare bands' conductivity masses, averaged over each edge's carriers at 300 K", "program": "The DFT code and BoltzTraP2 26.3.1", "known_error": "In our tests on two lead chalcogenides, of whose gaps spin–orbit coupling takes much, masses without it were about four times the measured ones or more."}, "notes": ["A carrier's mass is the harmonic mean over directions.", "The distance to the next band is the least at one k-point, among the states within 0.1 eV of the edge.", "Spin–orbit coupling splits a degenerate valence top, and can make the holes' density-of-states mass lighter.", "Values are capped at 50 mₑ. A heavier mass is only rough, and the interpolation's noise can make it far too light.", "The remaining notes are on the crystal's structure and ground state.", "Nearly all the compounds of Fr and Po from which the hull is built are copies of like elements' compounds, so a missing competing phase is likelier than usual.", "The ground state's two gaps alone don't show whether spin–orbit coupling has inverted the bands.", "Without spin–orbit coupling, the gap in r²SCAN+rVV10 of a compound of Pb, Bi or Po can be far wider than the real one, as it is in PbTe and Bi₂Te₃.", "With spin–orbit coupling a gap in r²SCAN+rVV10 is usually too narrow, unless the bands are inverted, so it needn't be nearer the real one than the gap without."], "caution": "Some of these results are doubtful; see the notes after them.", "values": {"electron_mass_mₑ": 0.62, "electron_masses_by_direction_mₑ": {"in the ab plane": 0.57, "along c": 0.79}, "electron_density_of_states_mass_mₑ": 1.6, "effective_density_of_conduction_states_at_300_K_per_cm3": 5e+19, "conduction_bottom_at": "M", "distance_to_the_next_conduction_band_eV": 0.06, "hole_mass_mₑ": 0.46, "hole_masses_by_direction_mₑ": {"in the ab plane": 0.3, "along c": "over 50"}, "hole_density_of_states_mass_mₑ": 1.9, "effective_density_of_valence_states_at_300_K_per_cm3": 6.6e+19, "valence_top_at": "Γ", "distance_to_the_next_valence_band_eV": 0.0}, "structure": {"cell": {"a": 4.432, "c": 18.246}, "sites": [["Fr", "2c", "1/3", "2/3", 0.25], ["Sc", "2a", 0, 0, 0], ["Po", "4f", "1/3", "2/3", 0.5905]], "relaxed_in": "r²SCAN+rVV10", "starting_structure": "a guess, made by putting other elements into another crystal's structure, with its cell estimated from like compounds, by learned potentials and a fit to DFT's volumes"}, "ground_state": {"method": "r²SCAN+rVV10", "program": "dft", "energy_above_hull_meV_per_atom": 0, "magnetic_order": "none"}, "notes_on_the_results": {"notes": ["Spin–orbit coupling, which is left out, takes much of HSE06's gap, so the real masses may be far from these, and even several times lighter.", "Holes, whose edge lies at Γ: 0.30 mₑ in the ab plane and 410 along c, with a harmonic mean of 0.46. Their density-of-states mass, with all bands and valleys, is 1.91 mₑ. Four bands meet at the edge, to within 5 meV.", "Spin–orbit coupling may invert these bands, which would make these masses false."]}, "run_times": {"this_property": ["r²SCAN+rVV10 single point with band energies, 2 runs (8 atoms, 98 k-points): 39 s (bands at 28 k-points) and 41 s (bands at 1 k-point) on 4 vCPUs (Intel Xeon).", "r²SCAN+rVV10 single point with band energies, 5 runs (8 atoms, 98 k-points): from 14 s (bands at 76 k-points) to 66 s (bands at 320 k-points) on 16 vCPUs (Intel Xeon), summing to 3.0 min.", "BoltzTraP2, band interpolation and Boltzmann transport (8 atoms, 7 bands, 316 irreducible k-points): 22 s on 4 vCPUs (AMD EPYC).", "Together these used 55 vCPU-minutes."]}}